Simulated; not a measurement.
{"step": "Si• + H₂ → Si–H + H", "site": "a dangling bond on Si, backed by two Si and one Ge", "place": "0.6 Å into the Si₀.₅Ge₀.₅ from interface 4, the lower (001) face of Si₀.₅Ge₀.₅ under SiO₂", "stack": "HfO₂/SiO₂ on Si₀.₅Ge₀.₅(001)", "series": ["the step X• + H₂ → X–H + H (X is the site's own atom), at the dangling bonds in a stack of HfO₂/SiO₂ on Si₀.₅Ge₀.₅(001)", "X• + H₂ → X–H + H (X is the site's own atom), at the dangling bond that H116 leaves in a stack of HfO₂/SiO₂ on Si(001), and in stacks of the same bonding, by the channel's share of Ge"], "model": "The clean cell has 289 atoms and is 10.9 × 10.9 Å in the plane. It repeats 16 Å of Si₀.₅Ge₀.₅, 6 Å of amorphous SiO₂, 10 Å of amorphous HfO₂ and 6 Å of amorphous SiO₂, with no vacuum. The cell is a periodic stack of 16 Å of Si₀.₅Ge₀.₅(001), at Si's r²SCAN lattice in the plane, and 10 Å of amorphous HfO₂, of about 9.5 g/cm³, with 6 Å of amorphous SiO₂ between them on each side. The alloy is ordered, and its outermost plane on each face is all Si. The channel's two faces have 24 Si–O and 4 Si–H bonds, and 2 Si–Si between their own atoms. The film has just enough oxygen to close every shell. The learned potentials NEP89 and PET-MAD melted the film and cooled it over about 160 ps, with restraints that kept the faces' chosen bonds, the layers and a small dipole, and kept it from crystallising. It was chosen from several such quenches for a clean gap and a weak field in the channel, in r²SCAN, as HfO₂/SiO₂ on Si(001), whose elements were then changed. r²SCAN made and undid 12 defects in it, to let it settle, and relaxed its atoms and its period. A real interface has many local structures, and this is only one model.", "method": "Plane-wave PAW DFT in our DFT code, with waves that fade out about a cutoff of 510 eV and end at 561, the one k-point (¼, ¼, ¼) and 0.01 eV of Gaussian smearing. A model of springs sketched routes for this step, with its possible partners and the sides from which they meet. PET-MAD and another learned potential followed those, and proposed 3 routes. The meta-GGA r²SCAN took a single point at each one's top, and relaxed the ends of each, with all atoms free in a fixed lattice. It ran a climbing-image nudged elastic band of five inner images on 2 of them, and the one with about the lowest top is given, with a preference for the named bonds and for low ends. The screened hybrid HSE06 then relaxed that route's ends and band again. The values in the double range-separated hybrid HISS and the long-range corrected hybrid LC-ωPBE are single points on HSE06's structures. The values in r²SCAN+rVV10 and the GGA RPBE are single points on r²SCAN's structures. The periodic images of each stage's fitted dipole are removed by this study's own model of layered dielectrics. Every functional's start, top and end were solved with a search for lower electronic states. This is one step at one site of one model, and another mechanism can be lower. The energies have no vibrations, tunnelling or temperature.", "known_errors": "Against 10 measured activation energies of H₂'s reaction with dangling bonds and of the H's loss, with zero-point terms, HSE06 was 0.35 eV off on average (16% of their size). That missed our marks, but beat predicting no change between like cases. The others' mean misses were: HISS 0.36 eV (17%), r²SCAN 0.39 eV (18%). At the Si and Ge of a channel, its barriers counted from H₂ in the gas were on average 0.33 eV too low (21%), and its energies to free an H atom 0.48 eV too high (18%). Some of the measured barriers count from H₂ dissolved in the oxide, which could move that first error by 0.1 eV (6%) either way. Those are all in Si, SiGe, SiC or SiO₂, and no other material's, passivant's or step's energy was checked. In 162 cases drawn at random, a wider search from another seed found a top over 0.1 eV lower in r²SCAN for 11, by up to 1.05 eV (65% of its barrier). In 124 cases, VASP's r²SCAN barrier on the same structures differed by 0.01 eV on average (0.9%). A site alone was relaxed once from the clean stack's structure, with no search for lower forms. ", "notes": ["In HSE06 and r²SCAN the H that is given off ends bonded to Si16, and not as a free atom.", "In HSE06 the path passes a well of at least 0.28 eV, so it is more than one step, and only one of its tops was climbed.", "In r²SCAN another route's end, with the products placed otherwise, lies 0.08 eV under this one's, so the barrier from there is that much higher."], "conventions": "The reaction energy is the end's less the start's. Each is this route's own local minimum, with the reactants or the products side by side, and their lowest form can lie well under it. Atoms keep their numbers in the clean stack, but for added ones and the site's own H, which follow those, and z runs across the layers. Each near atom is given in one periodic image, so a bond may cross the cell's edge. An IAO charge is an atom's charge in our DFT code's intrinsic atomic orbitals.", "bonds_in_HSE06": {"broken": ["H290–H291"], "formed": ["Si6–H290", "Si16–H291"]}, "barrier_eV": {"HSE06": 1.02, "HISS": 1.07, "LC-ωPBE": 1.04, "r²SCAN": 0.99, "r²SCAN+rVV10": 0.98, "RPBE": 1.07}, "reverse_barrier_eV": {"HSE06": 0.79, "HISS": 0.77, "LC-ωPBE": 0.69, "r²SCAN": 0.78, "r²SCAN+rVV10": 0.76, "RPBE": 0.89}, "reaction_energy_eV": {"HSE06": 0.23, "HISS": 0.3, "LC-ωPBE": 0.35, "r²SCAN": 0.22, "r²SCAN+rVV10": 0.23, "RPBE": 0.18}, "eV over the neutral dangling bond alone and H₂ in the gas": {"start": {"HSE06": 0.33, "HISS": 0.28, "LC-ωPBE": 0.3, "r²SCAN": 0.28, "r²SCAN+rVV10": 0.18, "RPBE": 0.62}, "top": {"HSE06": 1.36, "HISS": 1.35, "LC-ωPBE": 1.33, "r²SCAN": 1.28, "r²SCAN+rVV10": 1.17, "RPBE": 1.69}, "end": {"HSE06": 0.56, "HISS": 0.59, "LC-ωPBE": 0.64, "r²SCAN": 0.5, "r²SCAN+rVV10": 0.41, "RPBE": 0.8}}, "eV over the neutral passivated site alone and a free H atom": {"start": {"HSE06": -0.9, "HISS": -0.86, "LC-ωPBE": -0.78, "r²SCAN": -1.06, "r²SCAN+rVV10": -1.13, "RPBE": -0.9}, "top": {"HSE06": 0.12, "HISS": 0.21, "LC-ωPBE": 0.26, "r²SCAN": -0.07, "r²SCAN+rVV10": -0.14, "RPBE": 0.17}, "end": {"HSE06": -0.67, "HISS": -0.56, "LC-ωPBE": -0.43, "r²SCAN": -0.84, "r²SCAN+rVV10": -0.9, "RPBE": -0.72}}, "reaction_energy_between_the_separated_parts_eV": {"HSE06": 1.23, "HISS": 1.14, "LC-ωPBE": 1.07, "r²SCAN": 1.35, "r²SCAN+rVV10": 1.31, "RPBE": 1.52}, "agreement_of_the_functionals": {"spread_of_the_barrier": "0.09 eV, or 9% of HSE06's barrier", "all_give_the_reaction_energy_one_sign": true}, "paths": {"HSE06": {"distance_along_it_angstrom": [0.0, 0.85, 1.55, 2.34, 3.27, 4.05, 4.88], "uncorrected_energy_eV": [0.0, 0.03, 0.15, 1.02, 0.25, 0.53, 0.23], "lengths_angstrom": {"Si6–H290": [2.49, 2.3, 2.16, 1.53, 1.47, 1.47, 1.47], "Si16–H291": [3.27, 3.48, 3.13, 2.77, 2.65, 1.94, 1.57], "H290–H291": [0.75, 0.75, 0.75, 1.29, 2.16, 2.17, 2.43]}}, "r²SCAN": {"distance_along_it_angstrom": [0.0, 0.84, 1.47, 2.38, 3.16, 3.71, 4.54], "uncorrected_energy_eV": [0.0, 0.03, 0.07, 0.99, 0.52, 0.5, 0.22], "lengths_angstrom": {"Si6–H290": [2.49, 2.32, 2.21, 1.53, 1.46, 1.47, 1.47], "Si16–H291": [3.28, 3.51, 3.28, 2.84, 2.47, 1.93, 1.58], "H290–H291": [0.75, 0.75, 0.75, 1.32, 1.99, 2.18, 2.46]}}}, "hydrogen's_vibrations_in_r²SCAN": {"moving_atoms_with_all_others_held": ["H290", "H291"], "harmonic_modes_per_cm": {"start": [185, 237, 319, 377, 604, 4315], "top": ["1050i", 184, 322, 444, 626, 1972], "end": [424, 566, 618, 673, 1624, 2268], "H₂ in the gas": [4437]}, "zero_point_energy_to_add_eV": {"barrier": {"H": -0.154, "D": -0.109}, "top_over_H₂_in_the_gas": {"H": -0.06, "D": -0.04}, "reverse_barrier": {"H": -0.163, "D": -0.115}, "reaction_energy": {"H": 0.008, "D": 0.006}}}, "rates": {"about": "Estimates as (kT/h) exp(−barrier/kT), with any zero-point term above, and with no entropy or tunnelling. They are for atoms that already lie as at that end, so the supply of a reactant isn't in them. A barrier under 0.15 eV has none, nor has a path with no top between its ends, or an end that is held or that lies over a dip. The isotope ratio is from the harmonic partition functions of the modes above. An error of 0.1 eV is a factor of 18 at 125 °C, and of 6 at 400 °C.", "forward at 125 °C": {"log10_per_second": {"HSE06": 2.0, "HISS": 1.3, "LC-ωPBE": 1.7, "r²SCAN": 2.3, "r²SCAN+rVV10": 2.5, "RPBE": 1.3}, "spread_in_decades": 1.2, "rate_over_that_with_D_for_every_moving_H": 4.8}, "forward at 400 °C": {"log10_per_second": {"HSE06": 6.7, "HISS": 6.3, "LC-ωPBE": 6.5, "r²SCAN": 6.9, "r²SCAN+rVV10": 7.0, "RPBE": 6.3}, "spread_in_decades": 0.7, "rate_over_that_with_D_for_every_moving_H": 2.8}, "reverse at 125 °C": {"log10_per_second": {"HSE06": 5.0, "HISS": 5.2, "LC-ωPBE": 6.2, "r²SCAN": 5.1, "r²SCAN+rVV10": 5.4, "RPBE": 3.7}, "spread_in_decades": 2.5, "rate_over_that_with_D_for_every_moving_H": 3.3}, "reverse at 400 °C": {"log10_per_second": {"HSE06": 8.5, "HISS": 8.6, "LC-ωPBE": 9.2, "r²SCAN": 8.5, "r²SCAN+rVV10": 8.7, "RPBE": 7.7}, "spread_in_decades": 1.5, "rate_over_that_with_D_for_every_moving_H": 2.0}}, "electrons_in_HSE06": {"gap of Si₀.₅Ge₀.₅, eV": 0.74, "start": {"iao_charges": {"H290": -0.04, "H291": 0.04, "Si6": -0.03}, "hirshfeld_spins": {"Si6": 0.53}, "localised orbitals over the valence edge of Si₀.₅Ge₀.₅": [{"eV": -0.67, "spin": "up", "filling": 1.0, "largest_shares": {"Si6": 0.3}}, {"eV": 0.77, "spin": "down", "filling": 0.0, "largest_shares": {"Si6": 0.34, "Si5": 0.07}}]}, "top": {"iao_charges": {"H290": -0.03, "H291": -0.03, "Si6": 0.08}, "hirshfeld_spins": {"H291": 0.42, "Si6": 0.16, "Si5": 0.1, "H290": 0.07}, "localised orbitals over the valence edge of Si₀.₅Ge₀.₅": [{"eV": -0.88, "spin": "up", "filling": 1.0, "largest_shares": {"H291": 0.18, "Si5": 0.08, "Si6": 0.07, "H290": 0.06}}, {"eV": 1.07, "spin": "down", "filling": 0.0, "largest_shares": {"H291": 0.21, "Si5": 0.09, "Si6": 0.08, "H290": 0.05}}]}, "end": {"iao_charges": {"H290": -0.09, "H291": -0.08, "Si6": 0.13}, "hirshfeld_spins": {"Ge21": 0.2, "Si6": 0.15, "H291": 0.13, "Si16": 0.1}, "localised orbitals over the valence edge of Si₀.₅Ge₀.₅": [{"eV": -0.48, "spin": "up", "filling": 1.0, "largest_shares": {"Ge21": 0.16, "H291": 0.11, "Si6": 0.1, "Si16": 0.08}}, {"eV": 0.42, "spin": "down", "filling": 0.0, "largest_shares": {"Ge21": 0.17, "H291": 0.13, "Si6": 0.12, "Si16": 0.08}}]}}, "ends_in_HSE06": {"start": [{"atom": "H290", "bonds_angstrom": {"H291": 0.746}}, {"atom": "H291", "bonds_angstrom": {"H290": 0.746}}, {"atom": "Si6", "bonds_angstrom": {"Si16": 2.328, "Ge9": 2.367, "Si5": 2.397}, "bond_angles_degrees": [104.1, 107.8, 112.6]}], "end": [{"atom": "H290", "bonds_angstrom": {"Si6": 1.472}}, {"atom": "H291", "bonds_angstrom": {"Si16": 1.572}}, {"atom": "Si6", "bonds_angstrom": {"H290": 1.472, "Ge9": 2.365, "Si16": 2.38, "Si5": 2.388}, "bond_angles_degrees": [101.0, 104.8, 107.9, 109.6, 113.9, 118.4]}]}, "near_atoms_in_HSE06_angstrom": {"start": {"H291": [-0.03, 0.81, -0.64], "H290": [-0.1, 0.4, -0.03], "Si6": [-1.34, -1.67, 0.61], "Si16": [-2.07, 0.18, 1.82], "O113": [2.42, 1.11, -1.04], "Ge9": [0.58, -2.4, 1.78], "O180": [0.48, 2.2, -2.22], "Si3": [2.53, 1.88, 0.39], "O213": [-1.78, 0.07, -2.56], "Si11": [0.75, 2.89, 1.59], "O276": [0.1, -1.94, -2.72], "Si24": [-0.6, 1.56, 3.07], "Si203": [1.99, 1.68, -2.5], "O108": [-2.04, 2.91, 0.23], "Si7": [-3.16, 1.77, 0.51], "Si131": [-1.42, -1.4, -3.12], "O117": [-3.58, 1.18, -0.95], "O111": [1.38, -3.66, -1.03], "Si257": [-2.92, 1.23, -2.43], "Si243": [1.43, -2.89, -2.45], "Si154": [-0.64, 3.32, -2.55], "O177": [-2.12, 2.62, -2.66], "O161": [-2.62, -2.34, -2.63], "Si5": [-2.93, -3.46, 0.62], "Ge21": [-3.45, -1.13, 3.22], "O115": [-3.33, -4.08, -0.85]}, "top, those over 0.1 Å from the start": {"H291": [0.0, 0.0, 0.0], "H290": [-0.62, -0.93, -0.64], "Si6": [-1.23, -1.56, 0.61]}, "end, those over 0.1 Å from the start": {"H291": [-0.69, 0.63, 0.62], "H290": [-0.84, -1.36, -0.76], "Si16": [-1.84, 0.32, 1.65], "O276": [0.1, -1.95, -2.83], "Si24": [-0.6, 1.64, 3.16], "O108": [-2.16, 3.06, 0.18], "Ge21": [-3.34, -1.08, 3.14]}}, "other_routes_in_r²SCAN": ["Its top lies 0.00 eV over the given one's."], "run_times": ["r²SCAN relaxation in our DFT code (289 atoms): 192 s on 16 vCPUs (AMD EPYC).", "r²SCAN single point with a search for lower states in our DFT code (289 atoms): 392 s on 32 vCPUs (Intel Xeon).", "sketches of the reaction's routes from a model of springs: 2 s on 2 vCPUs (AMD EPYC).", "searches for saddles and their ends with a learned potential, and not DFT (290 atoms): 40 s on one shared H100.", "r²SCAN single point in our DFT code, 3 runs (290 atoms): 240 to 322 s each on 32 vCPUs (AMD EPYC 9755, Intel Xeon).", "r²SCAN relaxation of a reaction's end in our DFT code, 6 runs (290 atoms): 293 to 1,996 s each on 32 vCPUs (Intel Xeon).", "search of the reaction's routes with the learned potential PET-MAD (290 atoms): 696 s on 16 vCPUs (Intel Xeon).", "r²SCAN elastic band in our DFT code (290 atoms): 5,691 s on 60 vCPUs (AMD EPYC).", "r²SCAN elastic band in our DFT code (290 atoms): 201 s on one H100.", "r²SCAN single point with a search for lower states in our DFT code, 4 runs (288 to 290 atoms): 21 to 35 s each on one H100.", "r²SCAN relaxation of a reaction's end in our DFT code (288 atoms): 21 s on one H100.", "HSE06 relaxation in our DFT code (289 atoms): 46 s on one H200.", "HSE06 single point with a search for lower states in our DFT code (289 atoms): 80 s on one H200.", "HSE06 relaxation of a reaction's end in our DFT code, 3 runs (288 to 290 atoms): 47 to 53 s each on one H100.", "HSE06 elastic band in our DFT code (290 atoms): 535 s on one H100.", "HSE06 single point with a search for lower states in our DFT code, 4 runs (288 to 290 atoms): 75 to 84 s each on one H100.", "HISS single point with a search for lower states in our DFT code, 4 runs (288 to 290 atoms): 88 to 119 s each on one H100.", "HISS single point with a search for lower states in our DFT code (289 atoms): 98 s on one H200.", "RPBE single point with a search for lower states in our DFT code, 4 runs (288 to 290 atoms): 17 to 18 s each on one H100.", "RPBE single point with a search for lower states in our DFT code (289 atoms): 175 s on 32 vCPUs (Intel Xeon).", "r²SCAN+rVV10 single point with a search for lower states in our DFT code, 4 runs (288 to 290 atoms): 21 to 22 s each on one H100.", "r²SCAN+rVV10 single point with a search for lower states in our DFT code (289 atoms): 162 s on 32 vCPUs (AMD EPYC).", "LC-ωPBE single point with a search for lower states in our DFT code, 5 runs (288 to 290 atoms): 163 to 186 s each on one H100.", "r²SCAN displacements of hydrogen in our DFT code, 3 runs (290 atoms): 816 to 1,186 s each on 32 vCPUs (AMD EPYC, AMD EPYC 9755, Intel Xeon)."]}